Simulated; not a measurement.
{"formula": "Lu5In3O", "space_group": "I4/mcm", "property": "phonon-limited electrical resistivity", "method": {"name": "Harmonic phonons and their coupling to the electrons by linear response in r²SCAN, without spin–orbit coupling, and then the Boltzmann equation, whose result our own script scales to the converged plasma energy", "program": "dft", "known_error": "In our tests it gave 0.35 to 1.6 times the measured resistivities of 37 compounds, and typically 0.85 times."}, "notes": ["The mesh of phonons stands for a supercell 11 Å wide. The electrons' smearing of 0.4 eV, with which the phonons were calculated, can hide a weak charge-density wave. For the sums over the Fermi surface, the phonons and their coupling were interpolated onto a much denser mesh.", "The resistivity that is given without an axis is the inverse of the conductivity's mean over directions, the mean free path is a mean too, and the plasma energy a root mean square.", "In our tests on 20 superconductors, λ in r²SCAN was typically 1.5 times the value inferred from experiment."], "caution": "Some of these results are doubtful; see the notes after them.", "structure": {"cell": {"a": 7.838, "c": 14.083}, "sites": [["Lu", "4c", 0, 0, 0], ["Lu", "16l", 0.1543, 0.6543, 0.1534], ["In", "4a", 0, 0, 0.25], ["In", "8h", 0.3662, 0.8662, 0], ["O", "4b", 0, 0.5, 0.25]], "relaxed_in": "r²SCAN", "starting_structure": "a guess, made by putting other elements into another crystal's structure, and relaxing or resizing it with learned potentials"}, "values": {"resistivity_300K_microohm_cm": 55, "resistivity_by_axis_300K_microohm_cm": {"a": 61, "c": 45}, "resistivity_rise_300K_percent_per_K": 0.36, "resistivity_77K_microohm_cm": 10, "resistivity_of_8nm_wire_along_best_of_three_axes_300K_microohm_cm": 90, "current_weighted_mean_free_path_300K_nm": 15, "drude_lifetime_300K_fs": 33, "electronic_thermal_conductivity_by_wiedemann_franz_300K_W_per_m_K": 13, "plasma_energy_eV": 1.6, "plasma_energy_by_axis_eV": {"a": 1.5, "c": 1.8}, "root_mean_square_fermi_speed_1e6_m_per_s": 0.38, "states_of_both_spins_at_fermi_level_per_eV_per_atom": 0.17, "electron_phonon_coupling_lambda": 0.11, "transport_electron_phonon_coupling": 0.12, "phonon_energy_below_which_half_of_the_transport_coupling_lies_meV": 12, "phonon_energy_below_which_half_of_the_resistivity_at_77K_lies_meV": 11}, "ground_state": {"method": "r²SCAN", "program": "dft", "energy_above_hull_meV_per_atom": 0, "magnetic_order": "none"}, "notes_on_the_results": {"notes": ["The density of states is averaged over much less than 0.1 eV, and a mean over that range differs from it.", "In μΩ cm, the resistivity is 1207 times the transport coupling, λ_tr, over the square of the plasma energy in eV, times 0.96 for how fully 300 K excites the phonons, and times 1.06 for the rest: the current favours the states that scatter least, and the bands change within kT of the Fermi level. The rise with temperature and the value at 77 K are by Ziman's formula, which at 77 K lay 10 to 80% above the full Boltzmann equation in our tests.", "The wire is a square one along c, the best of three directions at right angles, whose walls scatter every electron diffusely. Wires in other directions may differ: in our two tests on cubic metals, they gave up to 7% more in NiAl, and about twice as much in ReO₃.", "The mean free path isn't scaled to the converged plasma energy, and its convergence with the mesh for the Fermi surface wasn't checked. With an eighth of the points on the mesh for the Fermi surface, the resistivity comes out within 1%, and the wire's differs by 1%. The full mesh's density of states is within 3% of the converged one. The phonons' own mesh wasn't refined. At q = (0.5, 0, 0.5) in the reciprocal axes of the cell that is given, where a distortion would double the primitive cell, the phonons are merely interpolated, so an instability there could be missed."]}, "run_times": {"this_property": ["r²SCAN single point (18 atoms, 3×3×3 k-mesh): 10 s on 4 vCPUs (Intel Xeon).", "r²SCAN single point (18 atoms, 200 k-points): 13 s on 16 vCPUs (Intel Xeon).", "r²SCAN relaxation (18 atoms, 5×5×5 k-mesh, 2 steps): 14 s on 16 vCPUs (Intel Xeon).", "r²SCAN DFPT electron–phonon coupling with its ground state, Boltzmann resistivity and Eliashberg equations (18 atoms, 108 k-points, 4-point q-mesh, 2,048-point fine k- and q-mesh): 4.1 h on 60 vCPUs (Intel Xeon).", "Together these used 246 vCPU-hours."]}}